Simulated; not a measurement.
{"formula": "Ba2SrAs4", "space_group": "Fdd2", "property": "point defect", "of": {"defect": "Te on As's site", "site": ["As", "16b", 0.0943, 0.3287, 0.9967]}, "method": {"name": "r²SCAN+rVV10 supercell at one k-point, searched from several starting structures in PBEsol, corrected for its size, and set against HSE06's band edges", "program": "VASP 6.6.1, with our DFT code for the band edges and the permittivity, and pydefect 0.10.1 for the correction"}, "notes": ["Charges from +1 to −1 were calculated, in a supercell of 56 atoms whose images lie 12.2 Å apart. There, at one mean-value k-point, away from Γ, VASP relaxed eleven defect structures with PBEsol, and then, with r²SCAN+rVV10, the best at each charge that the defect held. A relaxation stops, often at its first step in the second functional, once it is predicted to gain under 4 meV more in the first or 8 meV in the second, and that gain is counted. One that runs out of steps may have up to 50 meV left. The size correction (after Kumagai and Oba) uses a static permittivity of 13.5 to 18.7 by axis. Of two sites it is on the one that is lowest at a charge of +1, by 0.78 eV in PBEsol. Its other charges were started only there, and on another site its levels may differ.", "Only the nearest neighbours are listed, so longer bonds may be left out."], "caution": "Some of these results are doubtful; see the notes after them.", "values": {"host_band_gap_eV": 1.18, "stable_charges": [1, 0, -1], "transition_levels": [{"charges": "+1/0", "above_valence_band_eV": 0.56, "below_conduction_band_eV": 0.62}, {"charges": "0/-1", "above_valence_band_eV": 0.84, "below_conduction_band_eV": 0.34}], "formation_energy_with_fermi_level_at_valence_band_top_eV": {"+1": 0.37, "0": 0.93, "-1": 1.77}, "formation_energy_with_fermi_level_in_mid_gap_eV": 0.93, "growth_for_these_energies": {"favours_the_defect": "most", "chemical_potentials_from_elements_at_0_K_eV": {"Te": -1.69, "As": -0.22}, "in_equilibrium_with": ["the phases into which the crystal would decompose, in its place", "solid Ba₃As₄ (structure by analogy)", "solid BaAs₂ from the Materials Project", "solid BaTe from the Materials Project"]}, "unpaired_electrons": {"+1": 0, "0": 1, "-1": 0}, "capture_of_a_carrier": {"charge_before": 1, "captures": "electron", "zero_phonon_line_eV": 0.62, "relaxation_energy_eV": 0.38, "mean_phonon_energy_meV": 14, "huang_rhys_factor": 27.1, "classical_barrier_to_nonradiative_capture_eV": 0.04, "emission_peak_if_radiative_eV": null, "emission_width_at_300_K_eV": null}}, "structure": {"cell": {"a": 15.409, "b": 18.753, "c": 6.078}, "sites": [["Ba", "16b", -0.0008, 0.168, 0], ["Sr", "8a", 0, 0, 0.5172], ["As", "16b", 0.0819, 0, 0.0145], ["As", "16b", 0.0943, 0.3287, 0.9967]], "relaxed_in": "r²SCAN+rVV10", "starting_structure": "a calculated one, made by putting other elements into a structure from the Materials Project or the Crystallography Open Database and relaxing it with the learned potential PET-OMat"}, "ground_state": {"method": "r²SCAN+rVV10", "program": "our DFT code", "energy_above_hull_meV_per_atom": 7, "magnetic_order": "none"}, "notes_on_the_results": {"notes": ["Aligned by the mean electrostatic potential, HSE06's valence-band top lies 0.22 eV below r²SCAN+rVV10's, and its conduction-band bottom 0.19 eV above r²SCAN+rVV10's, whose gap is 0.77 eV with the supercell's settings. Unless it is said below, a deep level stays put while those edges move, so its depth changes by that edge's shift.", "At a charge of +1, it has 1 As at 2.78 Å and 1 Sr at 3.30 Å, where As had 1 As at 2.47 Å and 1 Sr at 3.14 Å. At a charge of 0, with one unpaired electron and 61% of the atoms' spin on one As and one Te, it has 1 As at 3.20 Å, 2 Sr at 3.30 to 3.33 Å and 4 Ba at 3.32 to 3.57 Å, where As had 1 As at 2.47 Å, 1 Sr at 3.14 Å and 4 Ba at 3.32 to 3.38 Å, and lies 0.5 Å off the site. At a charge of −1, it has 2 Sr at 3.22 to 3.35 Å, 4 Ba at 3.25 to 3.59 Å and 2 As at 3.57 to 3.75 Å, where As had 1 As at 2.47 Å, 1 Sr at 3.14 Å and 4 Ba at 3.32 to 3.38 Å, and lies 0.7 Å off the site.", "These energies put the crystal 7 meV per atom above its competing phases of other formulas, which is within the functional's error, so it is taken as level with them, which narrows the chemical potentials' range or fixes them.", "At a charge of +1 the defect can capture an electron from the conduction-band bottom, which frees 0.62 eV. The atoms then move, by 4.3 amu^½ Å in mass-weighted distance, and give 0.38 eV to phonons, so the emission peaks at 0.24 eV. Of that relaxation, 0.08 eV is the correction for the cell's size, mostly for the ions' polarisation beyond it. The motion and its forces are only those within the cell. By the forces that set off that motion, the phonons' mean energy is 14 meV, and so the Huang–Rhys factor is 27. That makes the band 0.17 eV wide at half its height in the cold, and 0.34 eV at 300 K. The two states' parabolas cross 0.04 eV up, which is the classical barrier to capture without light. Any error in HSE06's gap passes into these energies. Stiff modes rule the phonons' mean energy, so the Huang–Rhys factor is a lower bound. By these energies so much of what the capture frees goes to phonons that it would hardly give light, so its peak and width are only for information. In our tests in GaN, this method's emission peaks were 0.15 to 0.9 eV too low.", "Not every starting structure settled in the search for a distortion that traps an electron at a charge of +1, so a lower state at a charge of 0 may have been missed.", "The remaining notes are on the crystal's structure and ground state.", "At its size, the gap in r²SCAN+rVV10 is typically 20 to 40% too narrow, by our tests, and can be under half the real one."], "on_the_method": {"known_error": "Twenty donors' levels were 0.15 eV from measured ones on average, but the seven deeper than 0.1 eV were 0.4 off and the worst 1.4; formation energies were 0.5 eV off for Schottky and Frenkel pairs, nearly all in halides, and a like calculation of neutral oxygen vacancies was 0.8 eV off."}}, "run_times": {"this_property": ["Our DFT code, r²SCAN single point, 2 runs (14 atoms): 17 s (24 k-points) and 42 s (96 k-points) on 4 vCPUs (AMD EPYC).", "Our DFT code, r²SCAN single point with band energies (14 atoms, 48 k-points, bands at 88 k-points): 30 s on 16 vCPUs (AMD EPYC).", "Our DFT code, r²SCAN single point with band energies (14 atoms, 48 k-points, bands at 4 k-points): 28 s on 4 vCPUs (AMD EPYC).", "Our DFT code, HSE06 single point with band energies (14 atoms, 45 k-points, bands at 2 k-points): 4.7 min on 16 vCPUs (AMD EPYC).", "Our DFT code, r²SCAN single point with band energies (14 atoms, 75 k-points, bands at 4 k-points): 45 s on 4 vCPUs (Intel Xeon).", "Our DFT code, r²SCAN DFPT Γ-point phonons, permittivity and Born charges with their ground state (14 atoms, 48 k-points, further k-points of its own for the field's response): 2.4 min on 16 vCPUs (AMD EPYC).", "pydefect, finite-size charge corrections, 20 runs: 1 to 3 s each on 4 vCPUs (AMD EPYC), summing to 51 s.", "Its runs, timed or not, include those on the perfect crystal, and any on an element, but not those behind its hull of competing phases."]}}